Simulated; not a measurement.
{"formula": "La2MgRu", "space_group": "Cmcm", "property": "optical response and colour of a metal", "method": {"name": "r²SCAN+rVV10", "program": "dft", "known_error": "In our tests on 21 metals, its reflectance near 633 nm missed the measured one by 4 percentage points in the median, but by 19 to 28 in copper, TiN and AuAl₂, and in an earlier test by 38 in VN."}, "notes": ["The spectrum is that of independent particles, without local fields or spin–orbit coupling. The free electrons' damping isn't calculated, but taken as 0.1 eV. The transitions between bands are smeared by 0.1 eV, and their lifetimes, which would smooth peaks and dips, are left out.", "A reflectance is a flat surface's at normal incidence, and the colour is that of its mirror reflection in daylight. They and ε are means over polarisations. The film is free-standing and has that mean ε, and the sunlight is AM1.5G. The sphere is far smaller than the wavelength, and a value for a range is a mean over photon energy. The dip is the lowest clear local minimum from 390 to 750 nm, and its place is only rough.", "Local fields would change ε most for light polarised perpendicular to its layers. r²SCAN+rVV10 misplaces the f levels of La, so the transitions from or to them are unreliable.", "The lowest plasmon is taken as the first energy at which ε₁ rises through zero with an ε₂ under 2, or under 5 if that zero is sharp. The strongest peak of energy loss can lie far higher. Over 8 eV ε₁ often grazes zero, so the plasmon can be many eV wide, and another zero could have counted. Its energy hasn't been tested against measurement."], "structure": {"cell": {"a": 4.073, "b": 15.84, "c": 7.228}, "sites": [["La", "8f", 0, 0.1512, -0.0002], ["Mg", "4c", 0, 0.5113, 0.25], ["Ru", "4c", 0, 0.683, 0.25]], "relaxed_in": "r²SCAN+rVV10", "starting_structure": "a calculated one from the Alexandria database"}, "values": {"unscreened_plasma_energy_of_free_electrons_eV": 2.66, "least_unscreened_plasma_energy_over_polarisations_eV": 2.33, "polarisation_of_plasmon_and_onset": "along a", "lowest_plasmon_eV": 11.52, "interband_onset_eV": null, "reflectance_percent": {"450 nm": 51, "550 nm": 56, "633 nm": 55, "650 nm": 54}, "permittivity_at_633_nm": {"ε1": 0.09, "ε2": 22}, "dip_in_reflectance": {"wavelength_nm": 390, "reflectance_percent": 47}, "interband_ε2": {"0.5 eV": 76, "0.75 eV": 34, "1 eV": 29, "1.25 eV": 25, "1.5 eV": 20, "2 eV": 21, "3 eV": 13, "5 eV": 6.0}, "colour_CIELAB": {"L*": 79, "a*": -1, "b*": 4, "C*": 4}, "sunlight_absorbed_by_an_opaque_piece_percent": 43, "daylight_through_a_10_nm_film_percent": 24, "width_of_hyperbolic_range_eV": 0.0, "absorption_of_a_small_sphere_in_water_um2_per_um3": {"400 to 700 nm": 18, "700 to 1350 nm": 5.9}, "mean_interband_ε2_from_800_to_2500_nm": 33}, "ground_state": {"method": "r²SCAN+rVV10", "program": "dft", "energy_above_hull_meV_per_atom": 81, "magnetic_order": "none"}, "notes_on_the_results": {"notes": ["The free electrons' plasma energy is 2.66 eV (2.9 along a, 2.3 along b and 2.7 along c). The plasmon is given for light polarised along a, where the crystal conducts best. That polarisation's ε₁ first rises through zero at 0.72 eV, but with an ε₂ of 37 that is too damped to count as a plasmon. The lowest zero that is sharp, or has little loss, is the plasmon at 11.52 eV.", "For light polarised along a, the ε₂ of the transitions between bands is already over 1 at 0.3 eV, the lowest energy that is looked at, so no onset is given. A clear window, in which it stays under 1 just above the plasmon, is looked for only where the plasmon lies under 5 eV.", "At 633 nm, by axis, ε is −1.7 + 31i along a, −2.7 + 15i along b and 4.7 + 19i along c. Depending on the polarisation, it reflects 62% along a, 53% along b and 50% along c, a contrast of 12 points.", "The absorption of a small sphere of it in water has no strong, clear peak between 0.5 and 5 eV, but rises to 84 μm² per μm³ by 5 eV. The sphere's plasmon needs ε₁ near −3.5 and a small ε₂.", "From 1.15 eV to 2.59 eV, ε₁ is negative for one polarisation and positive for another, and that is the widest of several such stretches. But to count as hyperbolic it has to be larger in size than ε₂ in both, and no such range is 0.05 eV wide. Within that stretch it comes nearest at 1.51 eV, where ε is 7.2 + 22i along a, −6.0 + 19i along b and 3.4 + 21i along c."]}, "run_times": {"this_property": ["r²SCAN+rVV10 single point with independent-particle optics (8 atoms, 270 k-points, 171 bands, k·p interpolation between the k-points): 2.2 min on 4 vCPUs (AMD EPYC)."]}}